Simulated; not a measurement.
{"subject": "Diffusion of one Ni adatom at a close-packed step of Al(100)", "series": ["Adatoms at a close-packed step of Al(100), in which the adatom changes", "Ni adatoms at a close-packed step of metals' fcc (100) faces, in which the substrate's metal changes"], "substrate": "The cell has Al₈₀ and one adatom, in 11.28 × 12.93 Å at 84°, and is 23.8 Å high. It was cut from the fcc crystal (a = 3.990 Å in r²SCAN+rVV10), with close-packed rows along x, and its lowest 40 atoms are held. The slab is the vicinal (9 1 1) face, whose straight steps have no kinks and lie only four or five rows apart. The clean slab was relaxed in each semilocal method, also from one random shake, which found nothing lower by over 0.02 eV. No other reconstruction was tried, whatever the real face does.", "method": {"r²SCAN+rVV10": "Plane-wave PAW in the DFT code, with a cutoff of 510 eV (the middle of a smooth one), 3 × 3 k-points centred on Γ, Gaussian smearing of 0.15 eV extrapolated to zero, and a dipole correction. Sites and saddles were run without spin, unless a test of each found a lower magnetic state. Each site and saddle is converged to 0.03 eV/Å on DFT's own forces, and each saddle's DFT curvature along its path is negative or nearly zero, unless a doubt says otherwise. Forces had an SCF tolerance of 1e-6 eV an atom, which is looser than the default. Each energy had the default, and the program's search for lower electronic states.", "PBEsol": "Converged in the same way at its own lattice constant (+0.6%), with a cutoff of 420 eV. Its points began at r²SCAN+rVV10's, and it had no search of its own for other sites or paths.", "RPBE": "Converged in the same way at its own lattice constant (+1.9%), with a cutoff of 420 eV. Its points began at r²SCAN+rVV10's, and it had no search of its own for other sites or paths.", "search": "The learned potential PET-OMat-S v1.0.0 and then PET-OMAD-S v1.0.0, corrected to this case's 76 r²SCAN+rVV10 points, proposed the structures. From 20 unlike places it found 3 sites and traced 7 paths between sites, and 1 exchange with one surface atom, of which DFT followed the lowest if it came within about 0.6 eV of the hops. Every energy here is DFT's, but which sites a saddle joins, and the stability of each point in other directions, rest on that corrected potential.", "left_out": "The energies have no zero-point or thermal part, and no spin–orbit coupling. The cell is neutral, and the surface has no defects but those named."}, "known_errors": ["Against 5 measured barriers along steps, r²SCAN+rVV10's median error is 35% (0.27 eV), and against 10 measured Ehrlich–Schwoebel barriers it is 0.15 eV (120% of their mean size), with 0.68 eV the worst. PBEsol's are 39% and 136%, and RPBE's 30% and 98%. Always guessing the median measured value would err by 18% and 0.05 eV (44%), so both miss our marks. It was noticed afterwards that one measured descent probably counts from a trap at the step's brink. Counted so, r²SCAN+rVV10's median error falls to 0.10 eV (85%), which still misses. Real steps have kinks, at which descent can be easier. On flat faces, mostly of metals, r²SCAN+rVV10's barriers have a median error of 26% against 87 measurements, which misses our mark of 20%.", "Against 26 measured adsorption energies of metal atoms, nearly all on metals, r²SCAN+rVV10's median error is 26% (0.53 eV; always guessing the measured median gives 15%), and it binds too strongly in 21. That misses our mark of 10%.", "A harder search from other starts, begun on another potential, was made for 7 random cases of this sort (1 slower one had not ended, and may do worse). It changed none of 27 barriers by over 0.03 eV, and 1 more had a value in only one of the searches. Rearranged structures are only met by chance, and it met one over 0.1 eV below the usual search's lowest in none of those cases.", "In 4 random cases at steps, one more layer with a finer k-mesh and more vacuum changed barriers by a mean of 0.02 eV (4% of their mean size) and at most 0.05 eV, and adsorption energies by a mean of 0.01 eV (1% or less of their mean size) and at most 0.01 eV. It changed one case's Ehrlich–Schwoebel barriers by more, from +0.09 to -0.06 eV by a hop, and from -0.07 to -0.16 by exchange. Wider terraces weren't tried. "], "meanings": "An adsorption energy is from the clean slab and the free atom, and is negative where the atom binds. The terrace's hop runs along the step, between the first and second rows behind the edge's own. A barrier for descending counts from the lowest site at the brink, or from the terrace's if the brink has none. An Ehrlich–Schwoebel barrier is the descent's saddle less that of the terrace's hop. In an exchange the adatom takes the place of an atom of the edge, and pushes it out to the step's foot. Exchange on the terrace and along the foot isn't covered, though on some (100) faces it is the terrace's easier move.", "doubts": ["Some of these results are doubtful; see the notes after them."], "energies_eV": {"barrier for hopping along the step's foot": {"r²SCAN+rVV10": 0.297, "PBEsol": 0.314, "RPBE": 0.303}, "barrier for descending by exchange": {"r²SCAN+rVV10": 0.475, "PBEsol": 0.478, "RPBE": 0.486}, "adsorption energy at the step's foot": {"r²SCAN+rVV10": -5.102, "PBEsol": -5.894, "RPBE": -4.65}}, "not_found": ["r²SCAN+rVV10 has no barrier for hopping on the terrace, as its search found no stable site or no path for that.", "Nor is any Ehrlich–Schwoebel barrier given in r²SCAN+rVV10, PBEsol and RPBE, as those count from the terrace's saddle.", "The adsorption energy in the rearranged structure isn't given in r²SCAN+rVV10, as a structure that it uses has a whole endless row of the surface slid along, which only so small a cell allows."], "agreement_between_methods": ["The barrier for hopping along the step's foot spans 0.017 eV among these 3 methods, or 6% of their mean size.", "The adsorption energy at the step's foot spans 1.244 eV among these 3 methods, or 24% of their mean size.", "Of descent by a hop and descent by exchange, descent by exchange is lower in r²SCAN+rVV10, PBEsol and RPBE.", "They agree on the sign of each energy that more than one of them gives."], "sites_and_saddles_in_r²SCAN+rVV10": {"site at the brink": {"nearest_neighbours_A": "2 Al at 2.27, 2 Al at 2.28, 1 Al at 2.34", "distance_beyond_the_edge's_row_A": -1.31, "height_over_the_edge's_row_A": 0.42, "most_displaced_atom_of_the_slab": "Al, by 0.32 Å", "adatom's_Bader_charge_e": -2.87, "adatom's_Hirshfeld_moment_muB": 0.0, "change_in_the_work_function_eV": 0.04, "atoms_around_the_adatom_A": "Ni 0.00 0.00 0.00; Al 1.64 1.56 -0.14; Al -1.63 1.57 -0.14; Al 1.59 -1.55 -0.52; Al -1.59 -1.55 -0.52; Al 0.00 0.35 -2.31; Al 0.00 3.22 -1.81; Al 0.00 -2.43 -2.84; Al -2.86 0.37 -2.41; Al 2.86 0.37 -2.42"}, "saddle of the descent by a hop": {"nearest_neighbours_A": "1 Al at 2.23, 1 Al at 2.27, 1 Al at 2.35, 1 Al at 2.47", "distance_beyond_the_edge's_row_A": 1.23, "height_over_the_edge's_row_A": -0.12, "most_displaced_atom_of_the_slab": "Al, by 0.88 Å", "adatom's_Hirshfeld_moment_muB": 0.0, "change_in_the_work_function_eV": -0.02, "adatom's_rough_share_of_the_motion_along_the_path": 0.47, "atoms_around_the_adatom_A": "Ni 0.00 0.00 0.00; Al -0.85 0.69 -1.95; Al 1.27 -1.86 0.28; Al -2.06 -1.12 0.01; Al 1.96 0.43 -1.44; Al -0.54 -2.15 -2.08; Al -0.65 3.39 -1.31; Al 2.22 -2.27 -2.29; Al 3.83 -1.28 -0.05; Al -3.62 0.61 -1.74; Al 0.75 -0.46 -3.98; Al 2.16 3.24 -1.33"}, "saddle of the descent by exchange": {"nearest_neighbours_A": "1 Al at 2.30, 1 Al at 2.34, 1 Al at 2.41, 1 Al at 2.46, 1 Al at 2.49, 1 Al at 2.55", "distance_beyond_the_edge's_row_A": -0.35, "height_over_the_edge's_row_A": -0.29, "most_displaced_atom_of_the_slab": "Al, by 1.74 Å, with its neighbours 1 Ni at 2.34, 1 Al at 2.63, 1 Al at 2.71 Å", "adatom's_Hirshfeld_moment_muB": 0.0, "change_in_the_work_function_eV": 0.0, "adatom's_rough_share_of_the_motion_along_the_path": 0.42, "atoms_around_the_adatom_A": "Ni 0.00 0.00 0.00; Al 0.98 -0.72 -1.95; Al -1.16 1.77 0.99; Al 2.36 0.31 0.33; Al -0.51 -2.41 -0.01; Al 0.78 2.04 -1.19; Al -1.81 -0.62 -1.69; Al -2.07 2.14 -1.45; Al 2.29 -2.40 -0.06; Al -3.42 0.38 0.41; Al -0.51 1.08 -3.60; Al -3.35 -2.40 -0.02"}, "site at the step's foot": {"nearest_neighbours_A": "1 Al at 2.24, 1 Al at 2.25, 1 Al at 2.33, 1 Al at 2.34, 1 Al at 2.50, 1 Al at 2.64", "distance_beyond_the_edge's_row_A": 2.76, "height_over_the_edge's_row_A": -1.37, "most_displaced_atom_of_the_slab": "Al, by 0.44 Å", "adatom's_Hirshfeld_moment_muB": 0.0, "change_in_the_work_function_eV": 0.03, "atoms_around_the_adatom_A": "Ni 0.00 0.00 0.00; Al 1.73 -1.19 -0.80; Al -1.74 -1.18 -0.79; Al -1.52 1.76 -0.24; Al 1.49 1.79 -0.24; Al -0.01 0.58 -2.43; Al -0.01 -2.52 0.81; Al -0.01 -2.19 -3.01; Al 2.84 0.62 -2.60; Al -2.88 0.62 -2.60; Al -0.01 3.40 -2.15"}, "saddle along the step's foot": {"nearest_neighbours_A": "1 Al at 2.26, 1 Al at 2.30, 1 Al at 2.36, 1 Al at 2.38, 1 Al at 2.53, 1 Al at 2.60", "distance_beyond_the_edge's_row_A": 3.79, "height_over_the_edge's_row_A": -2.34, "most_displaced_atom_of_the_slab": "Al, by 1.43 Å, with its neighbours 1 Ni at 2.30, 1 Al at 2.58, 1 Al at 2.62 Å", "adatom's_Hirshfeld_moment_muB": 0.0, "change_in_the_work_function_eV": -0.06, "adatom's_rough_share_of_the_motion_along_the_path": 0.54, "atoms_around_the_adatom_A": "Ni 0.00 0.00 0.00; Al 0.96 -0.62 -1.95; Al -1.45 1.14 1.37; Al 2.21 0.59 0.57; Al -0.63 -2.29 0.20; Al -1.88 -0.56 -1.60; Al 0.82 2.13 -1.24; Al 2.16 -2.18 0.13; Al -1.94 2.18 -1.30; Al -0.43 3.52 0.98; Al -0.55 1.16 -3.54; Al -3.79 0.39 0.56; Al 0.86 -3.36 -2.19; Al 3.71 -0.57 -1.76; Al -3.44 -2.34 0.11; Al 2.35 3.33 0.91"}, "rearranged structure": {"nearest_neighbours_A": "2 Al at 2.31, 1 Al at 2.39, 1 Al at 2.42, 1 Al at 2.44, 1 Al at 2.46, 1 Al at 2.59, 1 Al at 2.62", "distance_beyond_the_edge's_row_A": 4.31, "height_over_the_edge's_row_A": -2.75, "most_displaced_atom_of_the_slab": "Al, by 2.02 Å, with its neighbours 1 Ni at 2.31, 1 Al at 2.59, 1 Al at 2.73 Å", "adatom's_Hirshfeld_moment_muB": 0.0, "change_in_the_work_function_eV": -0.1, "atoms_around_the_adatom_A": "Ni 0.00 0.00 0.00; Al -2.02 -0.35 1.07; Al 1.96 0.19 1.22; Al 1.48 -1.18 -1.47; Al -1.44 -1.20 -1.52; Al -1.47 1.64 -1.05; Al 1.43 1.68 -1.08; Al -0.02 -2.54 0.53; Al -0.01 2.32 1.21; Al -0.01 0.59 -3.22; Al 2.85 -2.81 0.43; Al -2.81 2.67 1.22; Al -2.84 -2.92 0.44; Al 2.81 2.78 1.24"}}, "clean_surface": {"work_function_eV": {"r²SCAN+rVV10": 4.39, "PBEsol": 4.31, "RPBE": 4.2}}, "free_atom": {"moment_muB": {"r²SCAN+rVV10": 2.0, "PBEsol": 2.0, "RPBE": 2.0}}, "notes_on_the_results": {"doubts": ["At the top of the barrier for hopping along the step's foot, one of the slab's atoms is 1.4 Å out of its place in r²SCAN+rVV10. So that route isn't the plain hop over a bridge.", "The search met a structure in which the atom has gone beneath the surface, or displaced or reacted with its atoms, and which is 0.30 eV lower in r²SCAN+rVV10. So any barriers are those of a metastable adatom, and the barrier to that structure, which wasn't calculated, may be lower.", "In r²SCAN+rVV10 a path between sites leads down into a rearranged structure, on the corrected potential. It wasn't counted as a hop, so the atom may well sink or react before it hops, and no rates are given."]}, "run_times": ["r²SCAN+rVV10 relaxation of a bulk metal in the DFT code (1 atoms): 7 s on 8 vCPUs (AMD EPYC).", "r²SCAN+rVV10 relaxation of a clean slab (80 atoms): 227 s on 16 vCPUs (Intel Xeon 6975P-C).", "search for sites and paths on the learned potential PET-OMat-S v1.0.0 (81 atoms): 336 s on 8 vCPUs (AMD EPYC).", "r²SCAN+rVV10 single points that steer the search in the DFT code, 11 runs (81 atoms): 9 to 22 s each on one H100.", "search for sites and paths on the learned potential PET-OMAD-S v1.0.0, corrected to the DFT points so far, 10 runs (81 atoms): 237 to 532 s each on 8 vCPUs (AMD EPYC, Intel Xeon).", "r²SCAN+rVV10 points that settle a minimum, and its search for lower states, in the DFT code, 4 runs (81 atoms): 26 to 43 s each on one H100.", "r²SCAN+rVV10 points that settle a saddle, and its search for lower states, in the DFT code, 12 runs (81 atoms): 20 to 84 s each on one H100.", "r²SCAN+rVV10 single point of a clean slab, with the search for lower states, in the DFT code (80 atoms): 228 s on 16 vCPUs (AMD EPYC).", "r²SCAN+rVV10 states of a free atom in the DFT code (1 atoms): 150 s on 8 vCPUs (AMD EPYC).", "r²SCAN+rVV10 single points for the adatom's vibrations in the DFT code, 5 runs (81 atoms): 19 to 29 s each on one H100.", "PBEsol relaxation of a bulk metal in the DFT code (1 atoms): 5 s on 8 vCPUs (AMD EPYC).", "PBEsol relaxation of a clean slab, 2 runs (80 atoms): 22 to 77 s each on 16 vCPUs (Intel Xeon).", "PBEsol single point of a clean slab, with the search for lower states, in the DFT code (80 atoms): 128 s on 16 vCPUs (Intel Xeon).", "PBEsol states of a free atom in the DFT code (1 atoms): 58 s on 8 vCPUs (AMD EPYC).", "PBEsol points that settle a minimum, and its search for lower states, in the DFT code, 3 runs (81 atoms): 20 to 27 s each on one H100.", "PBEsol points that settle a saddle, and its search for lower states, in the DFT code, 6 runs (81 atoms): 20 to 24 s each on one H100.", "RPBE relaxation of a bulk metal in the DFT code (1 atoms): 6 s on 8 vCPUs (AMD EPYC).", "RPBE relaxation of a clean slab, 2 runs (80 atoms): 27 to 114 s each on 16 vCPUs (Intel Xeon, Intel Xeon 6975P-C).", "RPBE single point of a clean slab, with the search for lower states, in the DFT code (80 atoms): 258 s on 16 vCPUs (AMD EPYC 9755).", "RPBE states of a free atom in the DFT code (1 atoms): 18 s on 8 vCPUs (AMD EPYC).", "RPBE points that settle a minimum, and its search for lower states, in the DFT code, 3 runs (81 atoms): 22 to 23 s each on one H100.", "RPBE points that settle a saddle, and its search for lower states, in the DFT code, 6 runs (81 atoms): 22 to 41 s each on one H100."]}